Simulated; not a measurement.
{"formula": "Sc3Ti2Zn3", "space_group": "Immm", "property": "orbital make-up of the electronic states", "method": {"name": "r²SCAN, with Löwdin's projections of the states", "program": "our DFT code", "known_error": "In our tests on 61 crystals, our DFT code and VASP agreed within 0.05 eV on a centre and 1 point on a share nine times in ten, but another choice of orbitals often changes a share by 10 to 60% of itself, and typically moves a centre by 0.1 eV, or by 0.3 for an early metal's d and 0.7 for a metal's p."}, "notes": ["Our DFT code projects the states on free atoms' orbitals, made orthogonal by Löwdin's method, and our own script averages over energy, so counts and shares are approximate.", "A shell's centre is the mean energy of the middle 80% of its filled states, over all its element's atoms, and its marks are the means around their 10% and 90% points. Its count includes its share of the bonds, so a formally empty shell has one too.", "In our tests against measurement (in arXiv:1505.05245 and arXiv:2007.11150), r²SCAN put the d states of Zn and Cd 1.6 to 3.2 eV too high.", "Energies are from the Fermi level, and states are counted down to −17 eV. A shell may have gaps between its marks, so its centre is a mean and needn't be a level. Weight in a distant band can pull a mark far out, and the centre too.", "Densities of states are of both spins, and are converged to about 5%, except beside narrow peaks and in dips. Those at the Fermi level are averaged over about 0.1 eV, so beside a steep edge they take in its tail.", "The rest of the states lies in shells that aren't named, such as most elements' outer s, or in no orbital, as between the atoms. Most metals' empty p shells aren't projected on, so their neighbours' counts and shares take in part of that weight.", "The d shell of Sc is wide enough to take in part of the neighbours' states, so its weight in the filled states and at the Fermi level can be too high.", "The remaining notes are on the crystal's structure and ground state.", "r²SCAN can give a metal moments that are too large, or that the real one lacks, and can choose the wrong order."], "caution": "The crystal's structure or ground state is in some doubt; see the notes after the results.", "values": {"filled_shells": {"Sc 3d": {"electrons_per_atom": 2.1, "centre_eV": -1.5, "lower_mark_eV": -4.5, "upper_mark_eV": -0.2}, "Ti 3d": {"electrons_per_atom": 3.0, "centre_eV": -1.14, "lower_mark_eV": -2.6, "upper_mark_eV": -0.3}, "Zn 3d": {"electrons_per_atom": 9.9, "centre_eV": -7.28, "lower_mark_eV": -7.4, "upper_mark_eV": -7.1}}, "states_at_the_fermi_level_per_eV_per_atom": 0.83, "mean_states_per_eV_per_atom_in_ranges_from_the_fermi_level": {"−1.5 to 0 eV": 0.87, "−0.3 to 0 eV": 0.8, "0 to 0.3 eV": 0.98, "0 to 1.5 eV": 1.04}, "shares_at_the_fermi_level_percent": {"Sc 3d": 48, "Ti 3d": 31, "Zn 3d": 1, "the rest": 20}, "states_at_the_fermi_level_per_eV_per_atom_of_its_element": {"Sc 3d": 1.06, "Ti 3d": 1.03, "Zn 3d": 0.018}}, "structure": {"cell": {"a": 3.251, "b": 4.662, "c": 19.304}, "sites": [["Sc", "2a", 0, 0, 0], ["Sc", "4j", 0.5, 0, 0.3737], ["Ti", "4i", 0, 0, 0.2361], ["Zn", "2c", 0.5, 0.5, 0], ["Zn", "4j", 0.5, 0, 0.1224]], "relaxed_in": "r²SCAN", "starting_structure": "a calculated one from the Alexandria database"}, "ground_state": {"method": "r²SCAN", "program": "our DFT code", "energy_above_hull_meV_per_atom": 60, "magnetic_order": "antiferromagnetic"}, "notes_on_the_results": {"notes": ["Within 1.5 eV of the Fermi level the density of states, per eV and atom and averaged over about 0.1 eV, is highest (1.55) at +1.20 eV. Within 1.5 eV of the Fermi level it is lowest (0.68) at +0.55 eV.", "The remaining notes are on the crystal's structure and ground state.", "In its magnetic order, a distortion strains the crystal by up to 0.2% and shifts atoms by up to 0.02 Å, which is averaged out in the structure that is given."]}, "run_times": {"this_property": ["Our DFT code, r²SCAN single point with density of states (16 atoms, 384 k-points, 2,250-point k-mesh for the density of states, spin-polarised): 2.5 min on 16 vCPUs (AMD EPYC)."]}}